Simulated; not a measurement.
{"material": "amorphous Ge₁₀Te₉₀", "family": "selector and phase-change alloys", "design": {"base": "Te", "second": "Ge", "second_percent": 10, "third": null, "third_percent": 0, "fourth": null, "fourth_percent": 0}, "nominal_atomic_percent": {"Ge": 10.0, "Te": 90.0}, "method": "One cell of this glass, which learned potentials quenched from the melt and DFT then relaxed. One cell's values scatter about the glass's. The melts were cooled under a load, which was chosen to bring six trial glasses near their measured densities. So fast a quench leaves more disorder than a real glass has, and the composition may really crystallise or unmix. VASP then calculated the cells in r²SCAN+rVV10 at one k-point, without spin. A cell counts as relaxed if no force is over 0.15 eV/Å. A learned potential proposes how the ions follow a strain or a field, and directions in which it slides are pinned. That can leave one cell's modulus a fifth too high. The moduli are Voigt's averages, an upper bound. Neighbours are counted within 0.4 Å of the sum of their covalent radii but not across four-membered rings, and their means are over the atoms. The mean bond length averages each kind of bond's median. The formation energy is from the elements' crystals and molecules, whose runs had their own cutoff and k-meshes, with no correction. The electrons' responses are plain r²SCAN's. The spectrum is of independent electrons on a finer mesh, with the empty bands raised by HSE06's shift. Tauc's line is fitted where α is 100,000 to 400,000 per cm. The index is at 1550 nm, from that spectrum alone. The index leaves out the defects' absorption, below the Tauc gap or under 0.25 eV in r²SCAN. A nearly gapless cell's index can be a fifth from the others'.", "check_against_measurements": {"summary": "Against measurements on chalcogenide films and glasses, this method's mean error, and its root-mean-square error in a change, were: density 3% low and 4% (32 cases, and 1 with no value); Young's modulus 14% low and 20% (32 cases); index 7% high and 11% (18 cases); dielectric constant κ 4% high and 24% (8 cases, and 2 with no value); Tauc gap 22% low and 29% (27 cases). Over amorphous materials of all sorts, they were 1% high and 2% for 50 bond lengths, and 1% high and 13% for 53 coordination numbers. Between like materials the Tauc gap did no better than predicting no change. There were too few cases to judge dielectric constant κ. No formation energy or thermal conductivity was compared.", "properties": {"density": {"bar": "met", "least_change_taken_as_resolved": "10%"}, "Young's modulus": {"bar": "missed, with an error in a change of 20%, against a bar of 13% and 44% for predicting no change", "least_change_taken_as_resolved": "22%"}, "refractive index": {"bar": "missed, with an error in a change of 11%, against a bar of 3.5% and 22% for predicting no change", "least_change_taken_as_resolved": "13%"}, "mean bond length": {"bar": "missed, with an error in a change of 2.7% among films, against a bar of 2% and 22% for predicting no change", "least_change_taken_as_resolved": "4%"}, "mean coordination number": {"bar": "missed, with an error in a change of 13% (15% among films), against a bar of 10% and 69% for predicting no change", "least_change_taken_as_resolved": "17%"}}, "failed": {"Tauc gap, between like materials": "an error in a change of 29%, against a bar of 9% and 24% for predicting no change"}}, "atoms_in_the_cell": {"Ge": 10, "Te": 90}, "density_g_per_cm3": 5.576, "youngs_modulus_gpa": 18.876, "mean_coordination": 2.5, "mean_bond_length_angstrom": 2.804, "formation_energy_ev_per_atom": 0.104, "bulk_modulus_gpa": 14.699, "shear_modulus_gpa": 7.339, "failures": [], "structure_from_the_learned_potential": {"cubic_cell_side_angstrom": 15.222, "positions_angstrom": {"Ge": [[13.664, 9.38, 3.239], [6.545, 7.218, 3.265], [13.423, 11.097, 15.199], [0.113, 5.695, 2.901], [5.64, 15.014, 6.014], [6.634, 14.343, 12.685], [7.923, 12.928, 8.382], [12.186, 4.59, 4.83], [14.135, 4.298, 11.865], [10.067, 13.932, 1.443]], "Te": [[12.625, 3.267, 8.663], [13.478, 2.314, 5.298], [7.741, 4.098, 1.009], [5.226, 2.124, 10.125], [6.581, 0.873, 14.798], [7.164, 0.165, 8.126], [8.762, 6.672, 1.751], [3.23, 5.387, 7.828], [11.586, 3.991, 14.733], [14.278, 9.866, 9.31], [7.685, 7.317, 7.667], [14.655, 5.247, 14.238], [6.24, 6.165, 13.612], [10.397, 1.276, 5.694], [7.214, 12.734, 14.746], [8.071, 4.622, 11.278], [13.38, 1.376, 2.205], [2.694, 10.975, 10.517], [3.95, 14.311, 12.36], [9.416, 15.052, 11.805], [0.157, 1.952, 11.462], [11.692, 7.004, 10.066], [0.258, 6.88, 5.452], [1.283, 2.886, 2.032], [2.211, 12.048, 2.733], [4.599, 5.962, 5.398], [5.409, 9.235, 7.824], [10.303, 5.456, 7.979], [10.572, 1.397, 8.494], [12.975, 12.907, 11.491], [4.564, 9.925, 12.436], [10.531, 10.22, 4.373], [0.31, 8.261, 1.546], [6.968, 11.753, 10.566], [7.303, 11.426, 6.292], [0.734, 3.632, 5.016], [9.605, 4.01, 5.203], [0.626, 10.78, 14.2], [4.545, 12.251, 1.018], [0.389, 13.78, 12.081], [11.99, 8.096, 12.998], [3.383, 4.002, 10.935], [15.203, 14.433, 14.742], [9.383, 0.974, 14.345], [12.214, 8.831, 0.496], [1.8, 1.998, 14.512], [4.736, 7.328, 11.402], [0.217, 12.365, 8.945], [11.719, 12.668, 13.979], [3.665, 4.011, 13.765], [0.1, 14.485, 4.945], [13.16, 1.343, 14.627], [7.869, 10.045, 14.133], [6.887, 0.554, 3.829], [11.556, 3.646, 11.951], [4.964, 7.559, 0.45], [5.445, 3.764, 2.441], [3.891, 8.875, 5.269], [6.543, 9.911, 3.103], [1.756, 6.466, 13.195], [8.667, 7.408, 10.88], [14.448, 6.039, 9.937], [2.005, 14.287, 6.921], [12.683, 5.504, 2.482], [8.124, 13.378, 3.264], [11.45, 12.768, 3.684], [3.736, 14.846, 0.26], [14.043, 12.01, 2.418], [2.829, 8.957, 2.505], [9.478, 10.502, 11.271], [6.852, 3.932, 8.789], [12.709, 6.518, 6.472], [10.15, 10.35, 8.475], [10.582, 1.218, 2.455], [4.722, 12.565, 6.001], [3.388, 5.393, 1.366], [10.51, 13.123, 8.332], [3.656, 1.434, 6.233], [4.239, 13.184, 9.715], [12.194, 0.707, 11.593], [0.087, 9.772, 5.404], [1.903, 14.877, 2.78], [12.891, 10.123, 6.918], [15.013, 1.807, 8.718], [9.009, 10.029, 1.728], [2.924, 7.934, 8.815], [5.976, 3.351, 5.826], [9.374, 7.146, 13.632], [8.747, 7.207, 4.99], [0.232, 8.816, 12.305]]}}, "structure_relaxed_by_dft": {"cubic_cell_side_angstrom": 15.378, "positions_angstrom": {"Ge": [[12.794, 9.809, 3.236], [6.836, 7.261, 3.513], [13.245, 11.195, 0.037], [15.157, 6.334, 2.906], [5.795, 15.18, 6.448], [6.898, 14.058, 13.409], [8.031, 12.777, 8.512], [12.19, 4.631, 4.878], [14.392, 4.628, 11.906], [11.096, 14.976, 0.255]], "Te": [[12.904, 3.334, 8.569], [13.398, 2.24, 5.404], [8.162, 3.7, 1.459], [4.696, 2.64, 10.497], [7.115, 0.844, 14.873], [7.165, 15.258, 8.694], [8.964, 6.646, 1.931], [3.119, 5.58, 7.592], [11.172, 3.441, 15.255], [0.175, 11.305, 8.827], [7.287, 7.598, 7.785], [15.142, 5.16, 14.354], [6.586, 5.52, 13.355], [10.604, 1.344, 5.791], [6.924, 11.985, 15.05], [8.363, 4.397, 10.527], [13.608, 1.378, 2.582], [2.823, 10.806, 11.233], [4.542, 14.523, 12.314], [8.948, 14.229, 11.834], [0.626, 2.558, 11.321], [11.932, 7.116, 10.144], [0.377, 6.899, 5.393], [1.073, 4.052, 2.57], [2.068, 12.235, 2.905], [4.605, 6.398, 4.995], [5.353, 9.642, 7.512], [10.555, 5.4, 8.129], [11.239, 1.202, 8.921], [12.951, 13.226, 11.387], [4.401, 9.184, 12.851], [10.485, 10.652, 4.454], [0.159, 8.479, 1.415], [7.252, 11.356, 10.649], [7.311, 11.636, 6.255], [0.793, 3.697, 5.281], [9.624, 4.006, 5.461], [0.31, 10.982, 14.377], [3.744, 12.633, 0.686], [0.11, 14.159, 12.167], [12.262, 7.848, 13.125], [2.853, 4.591, 11.281], [15.25, 14.371, 14.918], [9.692, 1.037, 13.613], [12.366, 8.708, 0.55], [1.997, 1.642, 14.867], [5.054, 6.897, 11.178], [14.388, 13.792, 8.916], [11.482, 12.616, 14.098], [3.95, 3.611, 14.603], [0.228, 14.53, 5.492], [13.301, 1.134, 14.914], [8.11, 9.513, 14.248], [7.353, 0.577, 4.418], [11.904, 3.852, 12.076], [5.675, 7.174, 0.013], [5.762, 3.047, 2.845], [3.767, 9.098, 4.456], [6.573, 9.855, 2.953], [1.721, 6.932, 13.524], [8.88, 7.303, 10.878], [14.753, 6.469, 10.087], [2.29, 14.522, 7.353], [12.612, 5.809, 2.574], [7.675, 13.688, 2.838], [10.41, 13.105, 2.942], [3.955, 15.346, 0.811], [13.538, 12.257, 2.398], [2.931, 8.992, 1.801], [9.793, 10.276, 11.409], [5.949, 4.595, 8.885], [12.768, 6.451, 6.675], [10.894, 10.208, 8.803], [10.897, 2.149, 2.437], [4.552, 12.883, 6.24], [4.112, 5.23, 1.522], [10.633, 12.946, 8.417], [3.856, 1.546, 6.494], [4.41, 12.868, 10.122], [12.349, 1.101, 11.722], [15.108, 9.675, 4.845], [1.911, 15.006, 3.318], [13.738, 9.929, 7.292], [0.151, 2.154, 8.612], [9.17, 9.652, 1.67], [3.185, 8.028, 8.853], [5.997, 3.617, 5.733], [9.639, 6.737, 13.515], [8.747, 7.321, 5.365], [0.08, 8.945, 12.492]]}}, "run_times": ["melt and quench on a learned NEP in LAMMPS, and an anneal on PET-MAD-S 1.6, 6 runs (100 atoms): 616 to 1,425 s each on 4 vCPUs (AMD EPYC, Intel Xeon).", "r²SCAN+rVV10 relaxation in VASP, 6 runs (100 atoms): 1,352 to 3,198 s each on 16 vCPUs (AMD EPYC, Intel Xeon).", "r²SCAN response to a field in VASP, with no result, 3 runs: 100 to 7,108 s each on 16 vCPUs (AMD EPYC, Intel Xeon).", "r²SCAN+rVV10 elastic constants in VASP, 6 runs (100 atoms): 782 to 2,714 s each on 16 vCPUs (AMD EPYC, Intel Xeon).", "HSE06 levels in VASP, 4 runs (100 atoms): 193 to 325 s each on 16 vCPUs (Intel Xeon).", "r²SCAN optical spectrum in VASP, 4 runs (100 atoms): 518 to 655 s each on 16 vCPUs (AMD EPYC, Intel Xeon).", "r²SCAN response to a field in VASP (100 atoms): 5,855 s on 16 vCPUs (Intel Xeon)."]}